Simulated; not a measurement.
{"formula": "Bi2OS2", "space_group": "P4/nmm", "property": "barrier to an ion's migration", "of": {"ion": "O", "charge": -2, "mechanism": "vacancy", "path": "the easiest"}, "method": {"name": "r²SCAN+rVV10 in a supercell, on paths from nudged elastic bands in the learned potential PET-MAD", "program": "The DFT code, with UPET 0.3.1 and ASE 3.30 for the paths", "known_error": "For doubly charged ions in crystals without moments we have compared only four barriers with measurements, which plain r²SCAN missed by 0.1 to 0.3 eV, three of them too low."}, "notes": ["The barrier is the least energy, above the lowest form of one isolated vacancy, at which the hops that were found join into an endless path. The energy to make the vacancy, its binding to other defects, and zero-point motion are left out.", "The supercell has 80 atoms and repeats every 11.2 Å, with the crystal's lattice held. The vacancy is made by removing O²⁻, against a uniform background charge, so no polaron goes with it.", "The potential's own values and the size corrections come from structures that the learned potential PET-MAD relaxed and DFT didn't. The potential was trained on r²SCAN, and has no notion of charge.", "Each energy has its own size correction, for the strain between the defect and its periodic copies, which the potential finds in a cell of 320 atoms. By a sum over point charges, the charge's interaction with its copies makes the barrier too high by about 0.4 eV divided by the static permittivity, which wasn't calculated.", "Fixed settings of the search for hops, unless a run says otherwise: BFGS relaxes the defect's forms to 0.015 eV/Å or for 150 steps, whichever comes first. A band starts with 5 to 9 images between its ends, and has springs of 1 eV/Å² and the improved tangent. FIRE moves it to 0.3 eV/Å or for 25 steps, and then, with its top image climbing and looser limits for the others, to 0.04 eV/Å or for 80 steps. A band that passes a resting place is split there. A top image that hasn't settled is then moved on its own, by BFGS. A hop is given up if its ends relax to other places, if over 0.12 eV/Å is left on its top image, or if an atom jumps over 2.2 Å between images. In a larger cell BFGS relaxes each form and saddle to 0.01 eV/Å or for 110 steps, with a saddle kept from moving along its band. Any band still running 120 minutes into the search is stopped, and so is any relaxation at 180 minutes.", "Fixed settings of DFT's correction of a hop: it takes up to 10 quasi-Newton steps, which start from the potential's force constants and move no atom over 0.2 Å. They end once the next is predicted to change the energy by under 0.02 eV, or 0.06 after the last that is allowed, and that change is added. A saddle whose first forces reach 0.15 eV/Å (rms) is also tested by a step off it, if any step is left.", "The values leave out spin–orbit coupling.", "The remaining notes are on the crystal's structure and ground state.", "The ground state's two gaps alone don't show whether spin–orbit coupling has inverted the bands.", "Without spin–orbit coupling, the gap in r²SCAN+rVV10 of a compound of Pb, Bi or Po can be far wider than the real one, as it is in PbTe and Bi₂Te₃.", "With spin–orbit coupling a gap in r²SCAN+rVV10 is usually too narrow, unless the bands are inverted, so it needn't be nearer the real one than the gap without."], "caution": "Some of these results are doubtful; see the notes after them.", "values": {"barrier_eV": 0.52, "path_crosses_the_crystal": "in the ab plane", "hops_calculated_in_DFT": [{"between": "two O sites", "length_Å": 2.79, "direction": "along ⟨110⟩", "saddle_above_the_lowest_form_eV": 0.52}], "neighbours_of_the_moving_ion": {"at_the_limiting_saddle": "2 Bi at 2.09 Å and 2 S at 2.99 Å", "nearest_other_atom_there": "O at 3.09 Å", "nearest_Bi_there_had_they_not_moved": "1.87 Å", "nearest_Bi_when_it_is_on_its_lattice_site": "4 at 2.34 Å"}, "size_correction_in_the_barrier_eV": -0.07, "by_the_learned_potential_alone": {"barrier_eV": 0.53, "energies_along_the_limiting_hop_without_size_correction_eV": [0.0, 0.23, 0.5, 0.6, 0.49, 0.22, 0.01], "limiting_hop_bows_by_Å": 0.0}}, "structure": {"origin_choice": 2, "cell": {"a": 3.948, "c": 13.912}, "sites": [["Bi", "2c", 0.25, 0.25, 0.0898], ["Bi", "2c", 0.25, 0.25, 0.6331], ["O", "2a", 0.75, 0.25, 0], ["S", "2c", 0.25, 0.25, 0.3924], ["S", "2c", 0.25, 0.25, 0.813]], "relaxed_in": "r²SCAN+rVV10", "starting_structure": "a calculated one from the Materials Project"}, "ground_state": {"method": "r²SCAN+rVV10", "program": "dft", "energy_above_hull_meV_per_atom": 0, "magnetic_order": "none"}, "notes_on_the_results": {"notes": ["On the potential's vacancy and saddle, r²SCAN+rVV10 found forces of 0.08 eV/Å (rms). Relaxing them in r²SCAN+rVV10 moved atoms by up to 0.04 Å. That took 1 step for the vacancy and 1 step for the saddle.", "No barrier is given for all three directions, since O's sites don't join up in all three directions by hops of up to 6.3 Å, the longest that the search follows.", "In the supercell the potential has 0.60 eV for the saddle that limits its own easiest path, and on the same structures, with no atom moved, a second potential, PET-OMat, has 0.65 eV.", "The search follows a limited number of forms and hops, and can miss a lower path. Of 2 candidate hops, 1 was followed to a saddle."]}, "run_times": {"this_property": ["The learned potential PET-MAD, relaxations and nudged elastic bands for a vacancy's hops (79 atoms, at least 1 path, minima and saddles relaxed again with 319 atoms): 94 s on 16 vCPUs (AMD EPYC).", "The learned potential PET-MAD, finite-difference Hessian to precondition DFT's steps, 2 runs (79 atoms): 66 to 68 s each on 4 vCPUs (AMD EPYC).", "r²SCAN+rVV10 single point, 4 runs (79 atoms, 1 k-point, charged cell): 9 to 16 s each on 16 vCPUs (AMD EPYC), summing to 51 s.", "Together these used 48 vCPU-minutes."]}}